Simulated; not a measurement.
{"material": "ZrNi on c-BN(001)", "family": "contacts to nitride semiconductors", "design": {"semiconductor": "c-BN", "face": "(001)", "contact": "ZrNi"}, "name": "ZrNi on c-BN(001)", "semiconductor": "c-BN", "semiconductor_face": "(001)", "contact": "ZrNi", "contact_structure": "relaxed from COD 2310219", "contact_space_group": "Cmcm", "spin": "none, so any magnetic order is left out", "terminating_element": null, "segregated_element": null, "method": "Periodic cells of alternating semiconductor and contact, each with two interfaces and its own orientation of the contact, which takes the strain. The learned potential PET-MAD chose each cell's endings and arrangement. Our DFT code then relaxed all but the semiconductor's middle in r²SCAN (PAW, 480 eV). A barrier joins r²SCAN's Fermi level to the bulk's HSE06 band edges through the electrostatic potential in that middle, with spin–orbit coupling in the valence edge. It and the interface energy are means of the cell's two interfaces. The interface energy is against the bulk semiconductor and the strained contact, whose strain energy is the learned potential's, at the chemical potentials given, which are in the middle of any range that is left free, and against the pure element for any added atoms. That with no reservoir has each cell at the potentials that favour it least, of those that the two crystals allow. A relaxation has settled once its forces are under 0.12 eV/Å and the next step promises under 0.03 eV, or once they are under 0.35 eV/Å and two steps have gained under 0.03 eV.", "check_against_measurements": {"summary": "This method failed its comparison with measurements on such contacts. Against published electron barriers of 13 contacts on GaN and AlN, it was 1.16 eV off (root mean square), though studies of n-type and p-type layers differ by more than that among themselves. Within one study, the difference between two contacts was 1.00 eV off, which is worse than the 0.42 eV of predicting none. AlGaN₂, BN, most compounds and interface energies are unchecked. That comparison came before the search was made to favour stoichiometric faces, and a rerun of most of its cases was still worse than predicting none. The calculated gaps of GaN and AlN are 3.15 and 5.61 eV, against a measured 3.43 (Liu et al., MRS Proceedings) and 6.02 (Physical Review B 82, 075208, 2010). So these values are this method's, and aren't known to be a real contact's.", "properties": {}}, "notes": ["every interface is clean and at 0 K; the search lets the outer 3 to 4 Å of each crystal mix, which for a reactive metal can take up most or all of the contact, as that may be only 11 Å thick", "the search is short and can miss the lowest arrangement, and the barriers have no image lowering or band bending", "the k-mesh is shifted to leave out the zone's centre, so states at a band's very edge aren't sampled; a negative barrier means that the Fermi level lies in the band, and its size is rough", "VASP supplied the band edges' small steps from the k-mesh to the true extrema, and the spin–orbit shift", "in choosing the cells, any more or less N than a stoichiometric face has was priced at whichever end of the semiconductor's range of chemical potentials favours it least"], "caution": "Some of these results are doubtful; see the notes after them.", "electron_barrier_eV": 3.37, "hole_barrier_eV": 2.41, "hse06_band_gap_eV": 5.78, "interface_energy_J_per_m2": 2.77, "interface_energy_with_no_reservoir_J_per_m2": 3.22, "values_are": "means over the cells", "cells_without_a_result": 0, "barrier_standard_error_eV": 0.16, "barrier_standard_error_is": "from the difference between a cell's two interfaces", "chemical_potentials_against_the_elements_eV": {"B": -1.32, "N": -1.32, "Zr": -0.46, "Ni": -0.46}, "cells": [{"contact_face": "(111)", "contact_strains_percent": [2.0, -4.7], "area_angstrom2": 52.2, "formula": "B63N66Ni20Zr22", "electron_barrier_eV": 3.79, "hole_barrier_eV": 2.0, "interface_energy_J_per_m2": 2.34, "rough_electron_barriers_at_the_semiconductors_upper_and_lower_faces_from_the_field_in_its_middle_eV": [3.69, 3.88], "k_mesh": [6, 4, 1], "largest_force_eV_per_angstrom": 0.25, "relaxation_settled": true, "thickest_mixed_layer_angstrom": 1.1, "contact_atoms": 42, "contact_atoms_over_3.6_angstrom_from_the_semiconductors": 25, "structure_from_the_learned_potential": {"lattice_angstrom": [[-5.11, 0.0, 0.0], [-2.555, -10.22, 0.0], [-1.458, 0.85, 28.33]], "species": ["Zr", "Zr", "Zr", "Zr", "Ni", "Ni", "Ni", "Ni", "Ni", "Ni", "Zr", "Zr", "Zr", "Zr", "B", "B", "B", "N", "N", "N", "N", "N", "N", "N", "N", "B", "B", "B", "B", "B", "B", "B", "B", "N", "N", "N", "N", "N", "N", "N", "N", "B", "B", "B", "B", "B", "B", "B", "B", "N", "N", "N", "N", "N", "N", "N", "N", "B", "B", "B", "B", "B", "B", "B", "B", "N", "N", "N", "N", "N", "N", "N", "N", "B", "B", "B", "B", "B", "B", "B", "B", "N", "N", "N", "N", "N", "N", "N", "N", "B", "B", "B", "B", "B", "B", "B", "B", "N", "N", "N", "N", "N", "N", "N", "N", "B", "B", "B", "B", "B", "B", "B", "B", "N", "N", "N", "N", "N", "N", "N", "N", "B", "B", "B", "B", "B", "B", "B", "B", "N", "N", "N", "N", "N", "N", "N", "N", "B", "B", "B", "B", "Zr", "Zr", "N", "N", "Ni", "Ni", "Zr", "Zr", "Zr", "Zr", "Ni", "Ni", "Ni", "Ni", "Zr", "Zr", "Zr", "Zr", "Ni", "Ni", "Ni", "Ni", "Zr", "Zr", "Zr", "Zr", "Ni", "Ni", "Ni", "Ni"], "cartesian_positions_angstrom": [[-5.994, -6.665, -11.266], [-4.543, -1.554, -11.304], [-3.513, -8.815, -10.88], [-2.126, -3.777, -10.716], [-1.846, -1.109, -10.527], [-3.321, -6.18, -10.269], [-6.172, -5.432, -9.078], [-4.941, -0.15, -9.071], [-4.857, -7.582, -9.017], [-3.298, -2.436, -9.0], [-5.074, -10.162, -8.15], [-2.337, -7.805, -8.108], [-5.538, -2.536, -8.036], [-3.78, -5.083, -7.66], [-5.099, -0.023, -7.109], [-2.775, -2.513, -7.119], [-5.013, -7.682, -7.097], [-2.57, -6.415, -6.37], [-5.094, -3.82, -6.344], [-2.582, -3.754, -6.338], [-5.062, -6.435, -6.323], [-2.581, -1.293, -6.298], [-2.546, -9.013, -6.279], [-5.145, -1.237, -6.273], [-5.094, -8.904, -6.274], [-6.394, -6.363, -5.505], [-1.268, -3.853, -5.485], [-3.798, -6.413, -5.418], [-3.855, -1.27, -5.398], [-3.866, -3.805, -5.412], [-1.303, -1.273, -5.388], [-6.377, -8.946, -5.389], [-3.821, -8.951, -5.386], [-1.276, -5.111, -4.549], [-6.39, -7.656, -4.516], [-1.278, -2.562, -4.51], [-3.825, -5.107, -4.512], [-6.382, -10.221, -4.488], [-3.852, -2.546, -4.496], [-3.807, -7.671, -4.492], [-1.29, -0.004, -4.481], [-5.112, -10.22, -3.587], [-5.107, -7.661, -3.615], [-5.106, -5.111, -3.628], [-2.556, -10.219, -3.589], [-2.542, -7.662, -3.605], [-2.55, -5.109, -3.627], [-2.556, -2.558, -3.611], [-5.119, -2.557, -3.605], [-5.11, -8.942, -2.71], [-5.11, -6.387, -2.71], [-5.11, -3.832, -2.71], [-2.555, -8.942, -2.71], [-2.555, -6.387, -2.71], [-2.555, -3.832, -2.71], [-2.555, -1.278, -2.71], [-5.11, -1.278, -2.71], [-1.278, -1.278, -1.807], [-3.832, -8.942, -1.807], [-3.832, -6.387, -1.807], [-3.832, -1.278, -1.807], [-6.387, -8.942, -1.807], [-6.387, -6.387, -1.807], [-1.278, -3.832, -1.807], [-3.832, -3.832, -1.807], [-1.278, 0.0, -0.903], [-3.832, -7.665, -0.903], [-3.832, -5.11, -0.903], [-3.832, 0.0, -0.903], [-6.387, -7.665, -0.903], [-6.387, -5.11, -0.903], [-1.278, -2.555, -0.903], [-3.832, -2.555, -0.903], [-5.11, -2.555, 0.0], [0.0, 0.0, 0.0], [-2.555, -7.665, 0.0], [-2.555, -2.555, 0.0], [-2.555, 0.0, 0.0], [-5.11, -7.665, 0.0], [-5.11, -5.11, 0.0], [-2.555, -5.11, 0.0], [-5.11, -1.278, 0.903], [-2.555, -8.942, 0.903], [-2.555, -6.387, 0.903], [-2.555, -1.278, 0.903], [-5.11, -8.942, 0.903], [-5.11, -6.387, 0.903], [-5.11, -3.832, 0.903], [-2.555, -3.832, 0.903], [-3.832, -3.832, 1.807], [-3.832, -1.278, 1.807], [-6.387, -8.942, 1.807], [-1.278, -3.832, 1.807], [-1.278, -1.278, 1.807], [-3.832, -8.942, 1.807], [-3.832, -6.387, 1.807], [-6.387, -6.387, 1.807], [-3.832, -2.555, 2.71], [-3.832, 0.0, 2.71], [-6.387, -7.665, 2.71], [-1.278, -2.555, 2.71], [-1.278, 0.0, 2.71], [-3.832, -7.665, 2.71], [-3.832, -5.11, 2.71], [-6.387, -5.11, 2.71], [-2.552, -5.11, 3.618], [-2.558, -2.562, 3.596], [-2.561, 0.009, 3.594], [-5.106, -5.104, 3.6], [-5.108, -2.556, 3.615], [0.003, -0.002, 3.609], [-2.55, -7.664, 3.611], [-5.111, -7.678, 3.597], [-2.565, -1.279, 4.464], [-5.097, -6.393, 4.471], [-5.111, -1.279, 4.514], [-5.118, -8.942, 4.513], [-2.535, -6.395, 4.521], [-2.554, -8.94, 4.524], [-5.101, -3.828, 4.541], [-2.548, -3.834, 4.542], [-1.326, -1.277, 5.357], [-3.854, -6.399, 5.38], [-6.321, -6.398, 5.396], [-3.8, -1.282, 5.401], [-3.811, -8.936, 5.427], [-6.417, -8.937, 5.454], [-1.265, -3.83, 5.453], [-3.823, -3.828, 5.463], [-1.351, -0.013, 6.269], [-1.321, -2.506, 6.308], [-3.85, -7.65, 6.313], [-3.859, -5.153, 6.315], [-3.812, -0.017, 6.318], [-6.311, -5.138, 6.34], [-6.313, -7.655, 6.352], [-3.785, -2.518, 6.376], [-5.072, -5.06, 7.137], [-2.528, -2.644, 7.149], [-5.125, -10.024, 7.15], [-5.055, -7.937, 7.201], [-5.231, -1.136, 7.572], [-2.525, -6.423, 7.573], [-5.017, -4.862, 8.531], [-2.372, -2.961, 8.533], [-4.794, -9.157, 8.897], [-3.42, -4.296, 9.438], [-4.805, -6.656, 9.792], [-3.061, -1.397, 9.787], [-5.99, -3.641, 9.985], [-2.16, -8.704, 10.063], [-0.535, -0.842, 10.294], [-2.163, -6.16, 10.369], [-2.128, -2.073, 12.091], [-3.517, -7.23, 12.188], [-4.646, -9.613, 12.014], [-3.38, -4.583, 12.098], [-4.708, -1.73, 12.655], [-6.061, -6.826, 12.738], [-7.206, -9.32, 12.654], [-5.924, -4.16, 12.802], [-1.116, -0.445, 14.313], [-2.441, -5.52, 14.396], [-3.466, -8.028, 14.676], [-2.191, -2.88, 14.7], [-6.103, -10.076, 15.117], [-4.89, -4.96, 15.222], [-6.103, -7.429, 15.29], [-4.769, -2.331, 15.309], [-2.399, -8.439, 17.429], [-1.024, -3.272, 17.645]]}, "structure_relaxed_in_r2scan": {"lattice_angstrom": [[-5.11, 0.0, 0.0], [-2.555, -10.22, 0.0], [-1.412, 0.754, 28.315]], "species": ["Zr", "Zr", "Zr", "Zr", "Ni", "Ni", "Ni", "Ni", "Ni", "Ni", "Zr", "Zr", "Zr", "Zr", "B", "B", "B", "N", "N", "N", "N", "N", "N", "N", "N", "B", "B", "B", "B", "B", "B", "B", "B", "N", "N", "N", "N", "N", "N", "N", "N", "B", "B", "B", "B", "B", "B", "B", "B", "N", "N", "N", "N", "N", "N", "N", "N", "B", "B", "B", "B", "B", "B", "B", "B", "N", "N", "N", "N", "N", "N", "N", "N", "B", "B", "B", "B", "B", "B", "B", "B", "N", "N", "N", "N", "N", "N", "N", "N", "B", "B", "B", "B", "B", "B", "B", "B", "N", "N", "N", "N", "N", "N", "N", "N", "B", "B", "B", "B", "B", "B", "B", "B", "N", "N", "N", "N", "N", "N", "N", "N", "B", "B", "B", "B", "B", "B", "B", "B", "N", "N", "N", "N", "N", "N", "N", "N", "B", "B", "B", "B", "Zr", "Zr", "N", "N", "Ni", "Ni", "Zr", "Zr", "Zr", "Zr", "Ni", "Ni", "Ni", "Ni", "Zr", "Zr", "Zr", "Zr", "Ni", "Ni", "Ni", "Ni", "Zr", "Zr", "Zr", "Zr", "Ni", "Ni", "Ni", "Ni"], "cartesian_positions_angstrom": [[-5.956, -6.645, -11.251], [-4.53, -1.508, -11.27], [-3.457, -8.764, -10.92], [-2.108, -3.72, -10.758], [-1.825, -1.075, -10.486], [-3.279, -6.12, -10.231], [-6.099, -5.367, -9.128], [-4.992, -0.129, -9.024], [-4.812, -7.576, -8.997], [-3.288, -2.457, -8.983], [-5.08, -10.131, -8.202], [-2.312, -7.796, -8.103], [-5.538, -2.526, -7.997], [-3.768, -5.08, -7.599], [-5.08, -0.014, -7.078], [-2.814, -2.541, -7.084], [-4.972, -7.669, -7.072], [-2.558, -6.401, -6.38], [-5.093, -3.819, -6.345], [-2.57, -3.761, -6.32], [-5.067, -6.425, -6.325], [-2.572, -1.293, -6.342], [-2.543, -9.01, -6.28], [-5.126, -1.224, -6.271], [-5.098, -8.905, -6.305], [-6.394, -6.362, -5.497], [-1.259, -3.845, -5.474], [-3.795, -6.424, -5.419], [-3.847, -1.266, -5.399], [-3.864, -3.799, -5.398], [-1.3, -1.282, -5.406], [-6.368, -8.933, -5.396], [-3.824, -8.953, -5.4], [-1.271, -5.107, -4.552], [-6.384, -7.652, -4.521], [-1.277, -2.554, -4.517], [-3.816, -5.112, -4.519], [-6.373, -10.216, -4.501], [-3.843, -2.542, -4.493], [-3.814, -7.676, -4.499], [-1.296, -0.004, -4.505], [-5.108, -10.219, -3.596], [-5.107, -7.662, -3.614], [-5.103, -5.114, -3.63], [-2.559, -10.221, -3.608], [-2.542, -7.662, -3.612], [-2.54, -5.109, -3.626], [-2.55, -2.558, -3.609], [-5.121, -2.554, -3.606], [-5.11, -8.942, -2.71], [-5.11, -6.387, -2.71], [-5.11, -3.832, -2.71], [-2.555, -8.942, -2.71], [-2.555, -6.387, -2.71], [-2.555, -3.832, -2.71], [-2.555, -1.278, -2.71], [-5.11, -1.278, -2.71], [-1.278, -1.278, -1.807], [-3.832, -8.942, -1.807], [-3.832, -6.387, -1.807], [-3.832, -1.278, -1.807], [-6.387, -8.942, -1.807], [-6.387, -6.387, -1.807], [-1.278, -3.832, -1.807], [-3.832, -3.832, -1.807], [-1.278, 0.0, -0.903], [-3.832, -7.665, -0.903], [-3.832, -5.11, -0.903], [-3.832, 0.0, -0.903], [-6.387, -7.665, -0.903], [-6.387, -5.11, -0.903], [-1.278, -2.555, -0.903], [-3.832, -2.555, -0.903], [-5.11, -2.555, 0.0], [0.0, 0.0, 0.0], [-2.555, -7.665, 0.0], [-2.555, -2.555, 0.0], [-2.555, 0.0, 0.0], [-5.11, -7.665, 0.0], [-5.11, -5.11, 0.0], [-2.555, -5.11, 0.0], [-5.11, -1.278, 0.903], [-2.555, -8.942, 0.903], [-2.555, -6.387, 0.903], [-2.555, -1.278, 0.903], [-5.11, -8.942, 0.903], [-5.11, -6.387, 0.903], [-5.11, -3.832, 0.903], [-2.555, -3.832, 0.903], [-3.832, -3.832, 1.807], [-3.832, -1.278, 1.807], [-6.387, -8.942, 1.807], [-1.278, -3.832, 1.807], [-1.278, -1.278, 1.807], [-3.832, -8.942, 1.807], [-3.832, -6.387, 1.807], [-6.387, -6.387, 1.807], [-3.832, -2.555, 2.71], [-3.832, 0.0, 2.71], [-6.387, -7.665, 2.71], [-1.278, -2.555, 2.71], [-1.278, 0.0, 2.71], [-3.832, -7.665, 2.71], [-3.832, -5.11, 2.71], [-6.387, -5.11, 2.71], [-2.552, -5.117, 3.62], [-2.558, -2.572, 3.605], [-2.56, 0.015, 3.604], [-5.108, -5.1, 3.606], [-5.111, -2.554, 3.621], [0.001, 0.014, 3.618], [-2.552, -7.665, 3.611], [-5.111, -7.676, 3.599], [-2.568, -1.28, 4.467], [-5.102, -6.39, 4.466], [-5.116, -1.268, 4.516], [-5.111, -8.939, 4.514], [-2.546, -6.398, 4.517], [-2.548, -8.933, 4.535], [-5.108, -3.821, 4.54], [-2.555, -3.846, 4.539], [-1.337, -1.279, 5.363], [-3.864, -6.392, 5.374], [-6.329, -6.387, 5.384], [-3.8, -1.278, 5.396], [-3.815, -8.924, 5.437], [-6.4, -8.932, 5.459], [-1.271, -3.839, 5.465], [-3.833, -3.838, 5.473], [-1.36, -0.001, 6.301], [-1.334, -2.515, 6.318], [-3.862, -7.659, 6.3], [-3.862, -5.145, 6.32], [-3.808, -0.012, 6.324], [-6.324, -5.141, 6.335], [-6.313, -7.652, 6.331], [-3.798, -2.521, 6.363], [-5.082, -5.139, 7.174], [-2.551, -2.62, 7.149], [-5.144, -10.101, 7.177], [-5.062, -7.672, 7.234], [-5.206, -1.169, 7.522], [-2.545, -6.439, 7.492], [-5.064, -4.655, 8.53], [-2.435, -2.916, 8.554], [-4.711, -9.251, 8.931], [-3.436, -4.28, 9.488], [-4.871, -6.619, 9.603], [-3.049, -1.331, 9.772], [-6.036, -3.634, 10.022], [-2.258, -8.679, 10.167], [-0.547, -0.824, 10.306], [-2.197, -6.155, 10.326], [-2.117, -2.067, 12.119], [-3.522, -7.243, 12.136], [-4.676, -9.622, 12.112], [-3.354, -4.568, 12.116], [-4.677, -1.703, 12.637], [-6.034, -6.754, 12.643], [-7.204, -9.258, 12.755], [-5.884, -4.111, 12.84], [-1.084, -0.444, 14.341], [-2.361, -5.533, 14.384], [-3.421, -8.008, 14.639], [-2.145, -2.899, 14.717], [-6.085, -10.132, 15.169], [-4.835, -5.034, 15.231], [-6.053, -7.488, 15.22], [-4.722, -2.384, 15.259], [-2.298, -8.509, 17.425], [-0.961, -3.378, 17.462]]}}, {"contact_face": "(110)", "contact_strains_percent": [-3.1, -5.1], "area_angstrom2": 39.2, "formula": "B55N57Ni16Zr20", "electron_barrier_eV": 3.11, "hole_barrier_eV": 2.67, "interface_energy_J_per_m2": 2.24, "rough_electron_barriers_at_the_semiconductors_upper_and_lower_faces_from_the_field_in_its_middle_eV": [2.99, 3.23], "k_mesh": [6, 4, 1], "largest_force_eV_per_angstrom": 0.364, "relaxation_settled": false, "thickest_mixed_layer_angstrom": 0.0, "contact_atoms": 36, "contact_atoms_over_3.6_angstrom_from_the_semiconductors": 22, "structure_from_the_learned_potential": {"lattice_angstrom": [[5.11, 0.0, 0.0], [0.0, 7.665, 0.0], [-2.143, -3.223, 32.526]], "species": ["Zr", "Zr", "Ni", "Ni", "Ni", "Ni", "Zr", "Zr", "Zr", "Zr", "N", "N", "B", "N", "N", "B", "B", "B", "B", "B", "B", "N", "N", "N", "N", "N", "N", "B", "B", "B", "B", "B", "B", "N", "N", "N", "N", "N", "N", "B", "B", "B", "B", "B", "B", "N", "N", "N", "N", "N", "N", "B", "B", "B", "B", "B", "B", "N", "N", "N", "N", "N", "N", "B", "B", "B", "B", "B", "B", "N", "N", "N", "N", "N", "N", "B", "B", "B", "B", "B", "B", "N", "N", "N", "N", "N", "N", "B", "B", "B", "B", "B", "B", "N", "N", "N", "N", "N", "N", "B", "B", "B", "B", "B", "B", "N", "N", "N", "N", "N", "N", "B", "B", "B", "B", "B", "B", "N", "N", "N", "N", "N", "Zr", "Zr", "Zr", "Zr", "Ni", "Ni", "Ni", "Ni", "Zr", "Zr", "Zr", "Zr", "Ni", "Ni", "Ni", "Ni", "Zr", "Zr", "Zr", "Zr", "Ni", "Ni", "Ni", "Ni", "Zr", "Zr"], "cartesian_positions_angstrom": [[4.089, 7.282, -12.59], [4.086, 3.243, -12.561], [1.594, 3.332, -11.598], [1.628, 7.214, -11.62], [-0.009, 5.266, -11.422], [0.074, 1.406, -11.13], [2.612, 5.256, -10.185], [2.56, 1.507, -9.934], [0.125, 6.851, -9.454], [0.027, 3.522, -9.395], [1.27, 5.216, -8.272], [3.878, 5.168, -8.261], [3.833, 0.58, -8.195], [1.304, 2.357, -8.128], [3.836, 2.18, -8.06], [2.569, 5.139, -7.386], [0.01, 5.139, -7.334], [2.538, 2.496, -7.242], [0.051, 2.412, -7.211], [2.744, 0.072, -7.051], [4.895, 0.04, -7.027], [2.562, 3.836, -6.402], [0.006, 3.808, -6.384], [2.547, 6.408, -6.362], [5.112, 6.392, -6.328], [2.515, 1.288, -6.215], [0.029, 1.262, -6.2], [3.832, 3.835, -5.463], [1.286, 3.834, -5.462], [1.281, 6.391, -5.421], [3.828, 6.379, -5.404], [3.82, 1.29, -5.334], [1.285, 1.275, -5.327], [1.282, 5.107, -4.546], [3.829, 5.106, -4.536], [3.833, 2.575, -4.506], [1.276, 2.576, -4.504], [3.83, 7.654, -4.498], [1.281, 7.65, -4.491], [2.554, -0.0, -3.586], [2.553, 2.557, -3.602], [2.553, 5.109, -3.622], [5.113, -0.007, -3.589], [5.113, 2.563, -3.6], [5.115, 5.112, -3.626], [2.555, 1.278, -2.71], [2.555, 3.832, -2.71], [2.555, 6.387, -2.71], [5.11, 1.278, -2.71], [5.11, 3.832, -2.71], [5.11, 6.387, -2.71], [3.832, 6.387, -1.807], [3.832, 1.278, -1.807], [3.832, 3.832, -1.807], [1.278, 6.387, -1.807], [1.278, 1.278, -1.807], [1.278, 3.832, -1.807], [3.832, 7.665, -0.903], [3.832, 2.555, -0.903], [3.832, 5.11, -0.903], [1.278, 7.665, -0.903], [1.278, 2.555, -0.903], [1.278, 5.11, -0.903], [0.0, 5.11, 0.0], [0.0, 0.0, 0.0], [0.0, 2.555, 0.0], [2.555, 5.11, 0.0], [2.555, 0.0, 0.0], [2.555, 2.555, 0.0], [0.0, 6.387, 0.903], [0.0, 1.278, 0.903], [0.0, 3.832, 0.903], [2.555, 6.387, 0.903], [2.555, 1.278, 0.903], [2.555, 3.832, 0.903], [1.278, 3.832, 1.807], [1.278, 6.387, 1.807], [1.278, 1.278, 1.807], [3.832, 3.832, 1.807], [3.832, 6.387, 1.807], [3.832, 1.278, 1.807], [1.278, 5.11, 2.71], [1.278, 7.665, 2.71], [1.278, 2.555, 2.71], [3.832, 5.11, 2.71], [3.832, 7.665, 2.71], [3.832, 2.555, 2.71], [2.558, 2.558, 3.605], [2.555, 5.117, 3.603], [2.558, 0.004, 3.605], [-0.002, 2.548, 3.601], [0.002, 5.122, 3.599], [-0.001, 0.001, 3.608], [5.115, 3.83, 4.493], [2.561, 3.838, 4.507], [2.557, 1.279, 4.521], [5.113, 6.397, 4.52], [2.556, 6.392, 4.516], [-0.001, 1.274, 4.532], [3.857, 3.848, 5.368], [1.268, 3.848, 5.373], [1.277, 6.385, 5.409], [1.287, 1.277, 5.417], [3.836, 6.396, 5.407], [3.825, 1.267, 5.418], [1.258, 5.1, 6.291], [3.855, 5.113, 6.29], [3.846, 2.561, 6.303], [1.29, 2.561, 6.32], [1.28, 7.657, 6.339], [3.796, 7.654, 6.356], [2.59, 2.883, 7.032], [2.575, 4.985, 7.094], [2.523, 7.579, 7.213], [5.098, 7.671, 7.282], [5.088, 5.105, 7.298], [5.076, 2.574, 7.295], [2.632, 3.856, 8.109], [5.104, 1.295, 8.116], [5.098, 6.397, 8.143], [0.072, 3.826, 8.182], [2.516, 0.176, 8.635], [1.734, 5.739, 9.179], [1.612, 2.195, 9.224], [4.271, 0.127, 9.834], [4.182, 3.961, 10.084], [1.682, 0.114, 10.976], [1.739, 3.967, 11.25], [0.185, 2.052, 11.472], [0.19, 5.865, 11.452], [2.829, 1.956, 12.432], [2.831, 5.961, 12.436], [0.245, 0.098, 13.313], [0.167, 3.985, 13.358], [2.764, 0.123, 14.35], [2.694, 3.962, 14.172], [1.181, 5.872, 14.87], [1.144, 2.041, 14.758], [3.711, 5.826, 15.752], [3.68, 2.092, 15.734], [1.091, 0.187, 16.635], [1.117, 3.894, 16.653], [3.626, 0.134, 17.537], [3.658, 3.956, 17.625], [2.034, 5.879, 18.028], [2.114, 2.036, 18.229], [4.556, 5.902, 19.027], [4.631, 2.021, 19.055]]}, "structure_relaxed_in_r2scan": {"lattice_angstrom": [[5.11, 0.0, 0.0], [0.0, 7.665, 0.0], [-2.32, -3.278, 32.566]], "species": ["Zr", "Zr", "Ni", "Ni", "Ni", "Ni", "Zr", "Zr", "Zr", "Zr", "N", "N", "B", "N", "N", "B", "B", "B", "B", "B", "B", "N", "N", "N", "N", "N", "N", "B", "B", "B", "B", "B", "B", "N", "N", "N", "N", "N", "N", "B", "B", "B", "B", "B", "B", "N", "N", "N", "N", "N", "N", "B", "B", "B", "B", "B", "B", "N", "N", "N", "N", "N", "N", "B", "B", "B", "B", "B", "B", "N", "N", "N", "N", "N", "N", "B", "B", "B", "B", "B", "B", "N", "N", "N", "N", "N", "N", "B", "B", "B", "B", "B", "B", "N", "N", "N", "N", "N", "N", "B", "B", "B", "B", "B", "B", "N", "N", "N", "N", "N", "N", "B", "B", "B", "B", "B", "B", "N", "N", "N", "N", "N", "Zr", "Zr", "Zr", "Zr", "Ni", "Ni", "Ni", "Ni", "Zr", "Zr", "Zr", "Zr", "Ni", "Ni", "Ni", "Ni", "Zr", "Zr", "Zr", "Zr", "Ni", "Ni", "Ni", "Ni", "Zr", "Zr"], "cartesian_positions_angstrom": [[4.172, 7.323, -12.638], [4.173, 3.273, -12.594], [1.67, 3.381, -11.617], [1.663, 7.257, -11.658], [-0.014, 5.296, -11.446], [0.131, 1.452, -11.14], [2.637, 5.321, -10.15], [2.535, 1.517, -9.931], [0.154, 6.898, -9.473], [0.036, 3.546, -9.365], [1.269, 5.226, -8.263], [3.867, 5.165, -8.258], [3.835, 0.583, -8.227], [1.304, 2.383, -8.139], [3.836, 2.187, -8.087], [2.565, 5.146, -7.379], [0.006, 5.156, -7.33], [2.543, 2.497, -7.252], [0.05, 2.412, -7.212], [2.752, 0.059, -7.069], [4.9, 0.041, -7.064], [2.568, 3.84, -6.408], [0.021, 3.812, -6.392], [2.555, 6.409, -6.36], [5.099, 6.398, -6.33], [2.54, 1.279, -6.225], [0.03, 1.26, -6.215], [3.842, 3.832, -5.49], [1.294, 3.83, -5.474], [1.28, 6.398, -5.438], [3.824, 6.37, -5.41], [3.834, 1.296, -5.346], [1.293, 1.268, -5.354], [1.28, 5.112, -4.547], [3.83, 5.095, -4.534], [3.833, 2.58, -4.506], [1.282, 2.566, -4.506], [3.831, 7.655, -4.495], [1.281, 7.652, -4.492], [2.555, -0.008, -3.601], [2.555, 2.567, -3.61], [2.552, 5.105, -3.627], [5.112, -0.008, -3.603], [5.116, 2.569, -3.612], [5.112, 5.106, -3.628], [2.555, 1.278, -2.71], [2.555, 3.832, -2.71], [2.555, 6.387, -2.71], [5.11, 1.278, -2.71], [5.11, 3.832, -2.71], [5.11, 6.387, -2.71], [3.832, 6.387, -1.807], [3.832, 1.278, -1.807], [3.832, 3.832, -1.807], [1.278, 6.387, -1.807], [1.278, 1.278, -1.807], [1.278, 3.832, -1.807], [3.832, 7.665, -0.903], [3.832, 2.555, -0.903], [3.832, 5.11, -0.903], [1.278, 7.665, -0.903], [1.278, 2.555, -0.903], [1.278, 5.11, -0.903], [0.0, 5.11, 0.0], [0.0, 0.0, 0.0], [0.0, 2.555, 0.0], [2.555, 5.11, 0.0], [2.555, 0.0, 0.0], [2.555, 2.555, 0.0], [0.0, 6.387, 0.903], [0.0, 1.278, 0.903], [0.0, 3.832, 0.903], [2.555, 6.387, 0.903], [2.555, 1.278, 0.903], [2.555, 3.832, 0.903], [1.278, 3.832, 1.807], [1.278, 6.387, 1.807], [1.278, 1.278, 1.807], [3.832, 3.832, 1.807], [3.832, 6.387, 1.807], [3.832, 1.278, 1.807], [1.278, 5.11, 2.71], [1.278, 7.665, 2.71], [1.278, 2.555, 2.71], [3.832, 5.11, 2.71], [3.832, 7.665, 2.71], [3.832, 2.555, 2.71], [2.556, 2.551, 3.613], [2.555, 5.113, 3.606], [2.555, 0.004, 3.62], [-0.001, 2.543, 3.609], [-0.0, 5.117, 3.597], [-0.0, 0.01, 3.622], [5.118, 3.823, 4.48], [2.553, 3.833, 4.503], [2.546, 1.278, 4.538], [5.107, 6.394, 4.499], [2.552, 6.389, 4.507], [0.003, 1.281, 4.55], [3.861, 3.86, 5.369], [1.258, 3.853, 5.388], [1.261, 6.382, 5.409], [1.291, 1.263, 5.47], [3.84, 6.397, 5.409], [3.811, 1.268, 5.452], [1.254, 5.098, 6.272], [3.853, 5.114, 6.271], [3.84, 2.584, 6.318], [1.302, 2.57, 6.351], [1.273, 7.63, 6.362], [3.795, 7.642, 6.366], [2.607, 2.936, 7.05], [2.571, 5.122, 7.082], [2.514, 7.442, 7.273], [5.086, 7.658, 7.28], [5.086, 5.097, 7.286], [5.069, 2.574, 7.302], [2.64, 3.923, 8.133], [5.075, 1.29, 8.127], [5.078, 6.378, 8.157], [0.068, 3.822, 8.167], [2.468, 0.17, 8.715], [1.747, 5.714, 9.158], [1.603, 2.193, 9.179], [4.312, 0.113, 9.802], [4.209, 3.95, 10.056], [1.75, 0.1, 10.888], [1.771, 3.944, 11.276], [0.202, 2.009, 11.463], [0.195, 5.873, 11.494], [2.839, 1.917, 12.445], [2.816, 5.955, 12.46], [0.226, 0.089, 13.309], [0.109, 3.949, 13.317], [2.737, 0.109, 14.396], [2.638, 3.938, 14.169], [1.149, 5.849, 14.862], [1.107, 2.028, 14.769], [3.686, 5.799, 15.788], [3.651, 2.082, 15.774], [1.023, 0.16, 16.638], [1.061, 3.886, 16.658], [3.559, 0.118, 17.552], [3.599, 3.933, 17.66], [1.971, 5.861, 18.04], [2.058, 2.016, 18.245], [4.496, 5.89, 19.059], [4.588, 1.994, 19.122]]}}, {"contact_face": "(111)", "contact_strains_percent": [1.2, -4.0], "area_angstrom2": 52.2, "formula": "B68N68Ni23Zr24", "electron_barrier_eV": 3.31, "hole_barrier_eV": 2.47, "interface_energy_J_per_m2": 3.18, "rough_electron_barriers_at_the_semiconductors_upper_and_lower_faces_from_the_field_in_its_middle_eV": [2.72, 3.89], "k_mesh": [6, 4, 1], "largest_force_eV_per_angstrom": 0.339, "relaxation_settled": true, "thickest_mixed_layer_angstrom": 0.0, "contact_atoms": 47, "contact_atoms_over_3.6_angstrom_from_the_semiconductors": 31, "structure_from_the_learned_potential": {"lattice_angstrom": [[-5.11, 0.0, 0.0], [-2.555, -10.22, 0.0], [-1.034, 2.305, 30.521]], "species": ["Zr", "Zr", "Zr", "Zr", "Ni", "Ni", "Ni", "Ni", "Ni", "Zr", "Zr", "Zr", "Zr", "B", "B", "B", "B", "N", "N", "N", "N", "N", "N", "N", "N", "B", "B", "B", "B", "B", "B", "B", "B", "N", "N", "N", "N", "N", "N", "N", "N", "B", "B", "B", "B", "B", "B", "B", "B", "N", "N", "N", "N", "N", "N", "N", "N", "B", "B", "B", "B", "B", "B", "B", "B", "N", "N", "N", "N", "N", "N", "N", "N", "B", "B", "B", "B", "B", "B", "B", "B", "N", "N", "N", "N", "N", "N", "N", "N", "B", "B", "B", "B", "B", "B", "B", "B", "N", "N", "N", "N", "N", "N", "N", "N", "B", "B", "B", "B", "B", "B", "B", "B", "N", "N", "N", "N", "N", "N", "N", "N", "B", "B", "B", "B", "B", "B", "B", "B", "N", "N", "N", "N", "N", "N", "N", "N", "B", "B", "B", "B", "B", "B", "B", "B", "N", "N", "N", "N", "Ni", "Ni", "Zr", "Zr", "Zr", "Ni", "Zr", "Ni", "Ni", "Zr", "Ni", "Zr", "Zr", "Zr", "Ni", "Ni", "Ni", "Ni", "Zr", "Zr", "Zr", "Zr", "Ni", "Ni", "Ni", "Ni", "Zr", "Zr", "Zr", "Zr", "Ni", "Ni", "Ni", "Ni"], "cartesian_positions_angstrom": [[-6.025, -9.113, -11.187], [-1.755, -4.068, -11.172], [-0.692, -1.179, -11.061], [-4.296, -6.092, -10.653], [-1.759, -6.58, -10.415], [-3.163, -1.503, -10.491], [-5.25, -7.737, -9.014], [-4.807, -0.161, -9.008], [-1.345, -2.454, -8.83], [-3.931, -3.281, -8.966], [-2.662, -7.918, -8.194], [-2.43, -0.043, -8.126], [-6.372, -5.154, -7.661], [-5.147, -7.702, -7.1], [-5.426, -2.488, -7.101], [-5.057, -0.012, -7.092], [-2.303, -2.48, -7.07], [-2.509, -6.414, -6.408], [-2.552, -3.766, -6.359], [-5.118, -3.751, -6.356], [-5.121, -6.439, -6.332], [-5.119, -1.261, -6.277], [-5.116, -8.918, -6.265], [-2.556, -9.034, -6.251], [-2.555, -1.276, -6.247], [-3.792, -6.37, -5.524], [-3.825, -3.832, -5.476], [-6.407, -6.425, -5.44], [-1.284, -3.814, -5.396], [-6.386, -8.957, -5.385], [-3.836, -8.946, -5.386], [-3.819, -1.28, -5.374], [-1.297, -1.244, -5.34], [-3.825, -5.107, -4.559], [-1.279, -5.112, -4.519], [-3.817, -7.656, -4.515], [-3.837, -2.562, -4.504], [-1.277, -2.552, -4.488], [-6.399, -7.669, -4.5], [-3.833, -0.006, -4.482], [-3.839, -10.21, -4.466], [-5.116, -10.217, -3.591], [-5.108, -7.655, -3.616], [-5.101, -5.114, -3.623], [-2.553, -10.218, -3.588], [-2.556, -7.655, -3.605], [-2.558, -5.112, -3.617], [-2.561, -2.562, -3.601], [-5.103, -2.563, -3.598], [-5.11, -8.942, -2.71], [-5.11, -6.387, -2.71], [-5.11, -3.832, -2.71], [-2.555, -8.942, -2.71], [-2.555, -6.387, -2.71], [-2.555, -3.832, -2.71], [-2.555, -1.278, -2.71], [-5.11, -1.278, -2.71], [-1.278, -1.278, -1.807], [-3.832, -8.942, -1.807], [-3.832, -6.387, -1.807], [-3.832, -1.278, -1.807], [-6.387, -8.942, -1.807], [-6.387, -6.387, -1.807], [-1.278, -3.832, -1.807], [-3.832, -3.832, -1.807], [-1.278, 0.0, -0.903], [-3.832, -7.665, -0.903], [-3.832, -5.11, -0.903], [-3.832, 0.0, -0.903], [-6.387, -7.665, -0.903], [-6.387, -5.11, -0.903], [-1.278, -2.555, -0.903], [-3.832, -2.555, -0.903], [-5.11, -2.555, 0.0], [0.0, 0.0, 0.0], [-2.555, -7.665, 0.0], [-2.555, -2.555, 0.0], [-2.555, 0.0, 0.0], [-5.11, -7.665, 0.0], [-5.11, -5.11, 0.0], [-2.555, -5.11, 0.0], [-5.11, -1.278, 0.903], [-2.555, -8.942, 0.903], [-2.555, -6.387, 0.903], [-2.555, -1.278, 0.903], [-5.11, -8.942, 0.903], [-5.11, -6.387, 0.903], [-5.11, -3.832, 0.903], [-2.555, -3.832, 0.903], [-3.832, -3.832, 1.807], [-3.832, -1.278, 1.807], [-6.387, -8.942, 1.807], [-1.278, -3.832, 1.807], [-1.278, -1.278, 1.807], [-3.832, -8.942, 1.807], [-3.832, -6.387, 1.807], [-6.387, -6.387, 1.807], [-3.832, -2.555, 2.71], [-3.832, 0.0, 2.71], [-6.387, -7.665, 2.71], [-1.278, -2.555, 2.71], [-1.278, 0.0, 2.71], [-3.832, -7.665, 2.71], [-3.832, -5.11, 2.71], [-6.387, -5.11, 2.71], [-2.557, -5.108, 3.598], [-2.555, -2.563, 3.613], [-2.553, 0.006, 3.599], [-5.108, -5.105, 3.593], [-5.108, -2.557, 3.619], [0.003, 0.005, 3.597], [-2.557, -7.667, 3.584], [-5.11, -7.666, 3.589], [-5.104, -8.942, 4.485], [-5.112, -6.375, 4.469], [-2.556, -8.944, 4.487], [-2.565, -6.386, 4.484], [-2.549, -1.286, 4.532], [-5.101, -1.271, 4.535], [-5.108, -3.841, 4.545], [-2.558, -3.838, 4.554], [-6.383, -8.922, 5.346], [-6.382, -6.405, 5.337], [-3.855, -6.401, 5.359], [-3.832, -8.925, 5.364], [-3.816, -1.259, 5.423], [-1.272, -1.254, 5.425], [-1.27, -3.861, 5.446], [-3.841, -3.863, 5.463], [-6.372, -7.654, 6.208], [-3.853, -7.661, 6.25], [-6.359, -10.188, 6.301], [-1.298, -5.17, 6.328], [-3.828, -10.175, 6.331], [-3.859, -5.169, 6.355], [-1.261, -2.554, 6.374], [-3.824, -2.568, 6.398], [-2.54, -7.548, 7.085], [-5.104, -9.895, 7.147], [-5.156, -5.361, 7.154], [-2.529, -2.569, 7.174], [-5.127, -7.706, 7.185], [-7.622, -10.109, 7.224], [-5.105, -2.34, 7.274], [-2.559, -5.515, 7.252], [-2.447, -8.728, 8.051], [-5.2, -6.502, 8.153], [-5.045, -1.143, 8.158], [-2.493, -2.478, 8.56], [-5.728, -9.087, 8.843], [-2.151, -4.269, 8.904], [-4.537, -4.652, 9.427], [-2.056, -6.816, 9.442], [-3.469, -9.759, 9.554], [-0.86, -2.314, 9.585], [-3.56, -1.383, 9.88], [-4.664, -7.193, 10.008], [-4.495, -3.245, 11.624], [-1.871, -3.88, 11.658], [-3.232, -8.364, 11.712], [-5.795, -8.916, 11.762], [-4.246, -5.97, 12.34], [-0.508, -0.876, 12.37], [-1.672, -6.479, 12.382], [-3.026, -1.369, 12.498], [-5.247, -7.685, 14.146], [-1.371, -2.651, 14.068], [-3.892, -3.159, 14.272], [-2.666, -8.235, 14.32], [-2.542, -0.149, 14.76], [-6.371, -5.251, 14.804], [-3.785, -5.772, 15.009], [-5.063, -0.699, 14.978], [-2.151, -6.981, 16.62], [-3.44, -1.934, 16.657], [-0.851, -2.496, 16.741], [-4.689, -7.45, 16.814], [-6.976, -9.649, 17.297], [-3.34, -4.55, 17.411], [-5.86, -5.104, 17.604], [-1.816, -0.046, 17.217], [-4.513, -6.34, 19.659], [-0.249, -1.228, 18.967]]}, "structure_relaxed_in_r2scan": {"lattice_angstrom": [[-5.11, 0.0, 0.0], [-2.555, -10.22, 0.0], [-0.933, 2.279, 30.513]], "species": ["Zr", "Zr", "Zr", "Zr", "Ni", "Ni", "Ni", "Ni", "Ni", "Zr", "Zr", "Zr", "Zr", "B", "B", "B", "B", "N", "N", "N", "N", "N", "N", "N", "N", "B", "B", "B", "B", "B", "B", "B", "B", "N", "N", "N", "N", "N", "N", "N", "N", "B", "B", "B", "B", "B", "B", "B", "B", "N", "N", "N", "N", "N", "N", "N", "N", "B", "B", "B", "B", "B", "B", "B", "B", "N", "N", "N", "N", "N", "N", "N", "N", "B", "B", "B", "B", "B", "B", "B", "B", "N", "N", "N", "N", "N", "N", "N", "N", "B", "B", "B", "B", "B", "B", "B", "B", "N", "N", "N", "N", "N", "N", "N", "N", "B", "B", "B", "B", "B", "B", "B", "B", "N", "N", "N", "N", "N", "N", "N", "N", "B", "B", "B", "B", "B", "B", "B", "B", "N", "N", "N", "N", "N", "N", "N", "N", "B", "B", "B", "B", "B", "B", "B", "B", "N", "N", "N", "N", "Ni", "Ni", "Zr", "Zr", "Zr", "Ni", "Zr", "Ni", "Ni", "Zr", "Ni", "Zr", "Zr", "Zr", "Ni", "Ni", "Ni", "Ni", "Zr", "Zr", "Zr", "Zr", "Ni", "Ni", "Ni", "Ni", "Zr", "Zr", "Zr", "Zr", "Ni", "Ni", "Ni", "Ni"], "cartesian_positions_angstrom": [[-6.034, -9.076, -11.185], [-1.815, -4.017, -11.244], [-0.656, -1.136, -11.07], [-4.45, -6.104, -10.81], [-1.904, -6.452, -10.334], [-3.148, -1.478, -10.555], [-5.304, -7.702, -9.013], [-4.883, -0.039, -9.009], [-1.302, -2.442, -8.838], [-3.878, -3.348, -9.031], [-2.723, -7.878, -8.19], [-2.487, -0.094, -8.137], [-6.372, -5.144, -7.604], [-5.191, -7.694, -7.091], [-5.154, -2.504, -7.16], [-5.054, 0.001, -7.077], [-2.528, -2.499, -7.126], [-2.511, -6.406, -6.404], [-2.554, -3.777, -6.369], [-5.108, -3.757, -6.363], [-5.118, -6.44, -6.327], [-5.122, -1.269, -6.296], [-5.128, -8.924, -6.3], [-2.561, -9.019, -6.274], [-2.544, -1.294, -6.281], [-3.793, -6.368, -5.521], [-3.83, -3.849, -5.488], [-6.404, -6.436, -5.435], [-1.275, -3.793, -5.425], [-6.394, -8.953, -5.401], [-3.842, -8.94, -5.406], [-3.804, -1.276, -5.392], [-1.304, -1.259, -5.383], [-3.829, -5.104, -4.567], [-1.274, -5.103, -4.542], [-3.82, -7.652, -4.529], [-3.832, -2.567, -4.516], [-1.278, -2.55, -4.493], [-6.4, -7.673, -4.501], [-3.823, -0.006, -4.495], [-3.847, -10.217, -4.492], [-5.113, -10.22, -3.6], [-5.106, -7.66, -3.629], [-5.104, -5.115, -3.64], [-2.557, -10.218, -3.612], [-2.562, -7.667, -3.619], [-2.557, -5.106, -3.642], [-2.56, -2.559, -3.608], [-5.104, -2.557, -3.614], [-5.11, -8.942, -2.71], [-5.11, -6.387, -2.71], [-5.11, -3.832, -2.71], [-2.555, -8.942, -2.71], [-2.555, -6.387, -2.71], [-2.555, -3.832, -2.71], [-2.555, -1.278, -2.71], [-5.11, -1.278, -2.71], [-1.278, -1.278, -1.807], [-3.832, -8.942, -1.807], [-3.832, -6.387, -1.807], [-3.832, -1.278, -1.807], [-6.387, -8.942, -1.807], [-6.387, -6.387, -1.807], [-1.278, -3.832, -1.807], [-3.832, -3.832, -1.807], [-1.278, 0.0, -0.903], [-3.832, -7.665, -0.903], [-3.832, -5.11, -0.903], [-3.832, 0.0, -0.903], [-6.387, -7.665, -0.903], [-6.387, -5.11, -0.903], [-1.278, -2.555, -0.903], [-3.832, -2.555, -0.903], [-5.11, -2.555, 0.0], [0.0, 0.0, 0.0], [-2.555, -7.665, 0.0], [-2.555, -2.555, 0.0], [-2.555, 0.0, 0.0], [-5.11, -7.665, 0.0], [-5.11, -5.11, 0.0], [-2.555, -5.11, 0.0], [-5.11, -1.278, 0.903], [-2.555, -8.942, 0.903], [-2.555, -6.387, 0.903], [-2.555, -1.278, 0.903], [-5.11, -8.942, 0.903], [-5.11, -6.387, 0.903], [-5.11, -3.832, 0.903], [-2.555, -3.832, 0.903], [-3.832, -3.832, 1.807], [-3.832, -1.278, 1.807], [-6.387, -8.942, 1.807], [-1.278, -3.832, 1.807], [-1.278, -1.278, 1.807], [-3.832, -8.942, 1.807], [-3.832, -6.387, 1.807], [-6.387, -6.387, 1.807], [-3.832, -2.555, 2.71], [-3.832, 0.0, 2.71], [-6.387, -7.665, 2.71], [-1.278, -2.555, 2.71], [-1.278, 0.0, 2.71], [-3.832, -7.665, 2.71], [-3.832, -5.11, 2.71], [-6.387, -5.11, 2.71], [-2.558, -5.114, 3.618], [-2.555, -2.56, 3.626], [-2.552, 0.004, 3.606], [-5.108, -5.113, 3.606], [-5.11, -2.562, 3.63], [-0.003, 0.005, 3.613], [-2.558, -7.664, 3.601], [-5.109, -7.663, 3.597], [-5.107, -8.942, 4.492], [-5.112, -6.379, 4.487], [-2.556, -8.939, 4.504], [-2.565, -6.388, 4.492], [-2.549, -1.276, 4.531], [-5.111, -1.275, 4.536], [-5.109, -3.847, 4.544], [-2.551, -3.838, 4.55], [-6.382, -8.922, 5.381], [-6.386, -6.406, 5.367], [-3.849, -6.409, 5.385], [-3.837, -8.921, 5.396], [-3.823, -1.259, 5.429], [-1.279, -1.25, 5.439], [-1.272, -3.861, 5.457], [-3.835, -3.862, 5.465], [-6.372, -7.653, 6.236], [-3.855, -7.661, 6.275], [-6.372, -10.193, 6.311], [-1.293, -5.163, 6.343], [-3.839, -10.172, 6.342], [-3.833, -5.171, 6.363], [-1.259, -2.546, 6.363], [-3.834, -2.561, 6.385], [-2.549, -7.577, 7.082], [-5.123, -9.952, 7.184], [-5.141, -5.29, 7.192], [-2.537, -2.564, 7.146], [-5.128, -7.66, 7.205], [-7.632, -10.116, 7.239], [-5.112, -2.392, 7.298], [-2.556, -5.485, 7.262], [-2.449, -8.742, 8.059], [-5.176, -6.464, 8.187], [-5.092, -1.168, 8.161], [-2.51, -2.531, 8.54], [-5.702, -9.111, 8.852], [-2.077, -4.297, 8.891], [-4.536, -4.62, 9.442], [-2.067, -6.865, 9.398], [-3.502, -9.767, 9.546], [-0.889, -2.352, 9.619], [-3.581, -1.413, 9.805], [-4.605, -7.191, 9.979], [-4.503, -3.322, 11.693], [-1.883, -3.939, 11.64], [-3.256, -8.423, 11.76], [-5.811, -8.949, 11.716], [-4.245, -6.031, 12.321], [-0.435, -0.943, 12.347], [-1.669, -6.534, 12.391], [-2.955, -1.45, 12.421], [-5.219, -7.745, 14.115], [-1.293, -2.728, 13.975], [-3.815, -3.196, 14.311], [-2.648, -8.27, 14.338], [-2.527, -0.214, 14.667], [-6.362, -5.315, 14.731], [-3.792, -5.799, 15.042], [-5.048, -0.734, 14.967], [-2.144, -7.002, 16.61], [-3.453, -1.949, 16.675], [-0.88, -2.522, 16.646], [-4.679, -7.498, 16.803], [-6.927, -9.664, 17.249], [-3.272, -4.562, 17.441], [-5.766, -5.147, 17.474], [-1.779, -0.051, 17.146], [-4.461, -6.334, 19.604], [-0.214, -1.234, 18.894]]}}, {"contact_face": "(010)", "contact_strains_percent": [1.9, -2.9], "area_angstrom2": 52.2, "formula": "B73N73Ni27Zr28", "electron_barrier_eV": 3.27, "hole_barrier_eV": 2.51, "interface_energy_J_per_m2": 3.3, "rough_electron_barriers_at_the_semiconductors_upper_and_lower_faces_from_the_field_in_its_middle_eV": [3.12, 3.42], "k_mesh": [6, 4, 1], "largest_force_eV_per_angstrom": 0.211, "relaxation_settled": true, "thickest_mixed_layer_angstrom": 0.0, "contact_atoms": 55, "contact_atoms_over_3.6_angstrom_from_the_semiconductors": 40, "structure_from_the_learned_potential": {"lattice_angstrom": [[-5.11, 0.0, 0.0], [-2.555, -10.22, 0.0], [-0.287, -1.01, 34.286]], "species": ["Zr", "Zr", "Zr", "Zr", "Zr", "Zr", "Zr", "Zr", "Ni", "Ni", "Ni", "N", "N", "N", "N", "B", "B", "B", "B", "B", "B", "B", "B", "N", "N", "N", "N", "N", "N", "N", "N", "B", "B", "B", "B", "B", "B", "B", "B", "N", "N", "N", "N", "N", "N", "N", "N", "B", "B", "B", "B", "B", "B", "B", "B", "N", "N", "N", "N", "N", "N", "N", "N", "B", "B", "B", "B", "B", "B", "B", "B", "N", "N", "N", "N", "N", "N", "N", "N", "B", "B", "B", "B", "B", "B", "B", "B", "N", "N", "N", "N", "N", "N", "N", "N", "B", "B", "B", "B", "B", "B", "B", "B", "N", "N", "N", "N", "N", "N", "N", "N", "B", "B", "B", "B", "B", "B", "B", "B", "N", "N", "N", "N", "N", "N", "N", "N", "B", "B", "B", "B", "B", "B", "B", "B", "N", "N", "N", "N", "N", "N", "N", "N", "B", "B", "B", "B", "B", "B", "B", "B", "N", "N", "N", "N", "B", "N", "Zr", "Zr", "Zr", "Zr", "Ni", "Ni", "Ni", "Ni", "Ni", "Ni", "Ni", "Ni", "Zr", "Zr", "Zr", "Zr", "Zr", "Zr", "Zr", "Zr", "Ni", "Ni", "Ni", "Ni", "Ni", "Ni", "Ni", "Ni", "Zr", "Zr", "Zr", "Zr", "Zr", "Zr", "Zr", "Zr", "Ni", "Ni", "Ni", "Ni", "Ni", "Ni", "Ni", "Ni"], "cartesian_positions_angstrom": [[-4.885, -8.532, -11.887], [-0.305, -0.838, -11.857], [-1.584, -5.932, -11.696], [-3.649, -3.417, -11.704], [-2.659, -0.78, -9.69], [-1.197, -3.581, -9.42], [-3.915, -5.78, -9.364], [-2.52, -8.765, -9.359], [-5.272, -1.308, -9.079], [-6.463, -5.961, -8.953], [-3.644, -2.964, -8.937], [-1.264, -0.011, -8.123], [-6.442, -10.209, -8.116], [-3.812, -7.533, -8.096], [-6.423, -7.585, -8.037], [-5.112, -7.651, -7.269], [-5.122, -10.214, -7.252], [-4.831, -2.556, -7.2], [-0.013, -0.001, -7.191], [-2.848, -5.131, -7.172], [-4.833, -5.142, -7.165], [-2.572, -7.604, -7.165], [-2.838, -2.572, -7.147], [-5.118, -3.84, -6.365], [-2.56, -3.843, -6.34], [-2.562, -1.291, -6.334], [-5.11, -8.944, -6.339], [-5.093, -1.289, -6.307], [-5.103, -6.38, -6.279], [-2.569, -8.927, -6.284], [-2.576, -6.362, -6.258], [-1.276, -3.84, -5.431], [-1.278, -1.3, -5.42], [-3.846, -8.944, -5.405], [-6.386, -8.929, -5.411], [-6.383, -6.359, -5.4], [-3.833, -1.268, -5.383], [-3.842, -3.834, -5.375], [-3.848, -6.397, -5.365], [-1.279, -2.566, -4.524], [-1.282, -0.011, -4.517], [-3.827, 0.006, -4.508], [-6.385, -7.655, -4.509], [-1.274, -5.095, -4.51], [-3.838, -2.557, -4.512], [-3.847, -7.671, -4.494], [-3.842, -5.107, -4.498], [-5.108, -10.221, -3.604], [-5.117, -7.667, -3.599], [-5.117, -5.103, -3.599], [-2.558, -10.219, -3.609], [-2.558, -7.669, -3.607], [-2.551, -5.104, -3.605], [-2.558, -2.557, -3.606], [-5.113, -2.557, -3.605], [-5.11, -8.942, -2.71], [-5.11, -6.387, -2.71], [-5.11, -3.832, -2.71], [-2.555, -8.942, -2.71], [-2.555, -6.387, -2.71], [-2.555, -3.832, -2.71], [-2.555, -1.278, -2.71], [-5.11, -1.278, -2.71], [-1.278, -1.278, -1.807], [-3.832, -8.942, -1.807], [-3.832, -6.387, -1.807], [-3.832, -1.278, -1.807], [-6.387, -8.942, -1.807], [-6.387, -6.387, -1.807], [-1.278, -3.832, -1.807], [-3.832, -3.832, -1.807], [-1.278, 0.0, -0.903], [-3.832, -7.665, -0.903], [-3.832, -5.11, -0.903], [-3.832, 0.0, -0.903], [-6.387, -7.665, -0.903], [-6.387, -5.11, -0.903], [-1.278, -2.555, -0.903], [-3.832, -2.555, -0.903], [-5.11, -2.555, 0.0], [0.0, 0.0, 0.0], [-2.555, -7.665, 0.0], [-2.555, -2.555, 0.0], [-2.555, 0.0, 0.0], [-5.11, -7.665, 0.0], [-5.11, -5.11, 0.0], [-2.555, -5.11, 0.0], [-5.11, -1.278, 0.903], [-2.555, -8.942, 0.903], [-2.555, -6.387, 0.903], [-2.555, -1.278, 0.903], [-5.11, -8.942, 0.903], [-5.11, -6.387, 0.903], [-5.11, -3.832, 0.903], [-2.555, -3.832, 0.903], [-3.832, -3.832, 1.807], [-3.832, -1.278, 1.807], [-6.387, -8.942, 1.807], [-1.278, -3.832, 1.807], [-1.278, -1.278, 1.807], [-3.832, -8.942, 1.807], [-3.832, -6.387, 1.807], [-6.387, -6.387, 1.807], [-3.832, -2.555, 2.71], [-3.832, 0.0, 2.71], [-6.387, -7.665, 2.71], [-1.278, -2.555, 2.71], [-1.278, 0.0, 2.71], [-3.832, -7.665, 2.71], [-3.832, -5.11, 2.71], [-6.387, -5.11, 2.71], [-2.55, -5.114, 3.615], [-2.551, -2.571, 3.6], [-2.556, 0.002, 3.593], [-5.111, -5.106, 3.605], [-5.12, -2.559, 3.605], [-0.001, 0.004, 3.614], [-2.542, -7.668, 3.618], [-5.116, -7.664, 3.596], [-2.569, -1.287, 4.48], [-5.106, -8.939, 4.498], [-5.129, -1.273, 4.502], [-2.529, -6.397, 4.512], [-5.104, -6.396, 4.506], [-5.114, -3.832, 4.529], [-2.554, -8.945, 4.537], [-2.549, -3.829, 4.538], [-3.848, -1.292, 5.354], [-1.308, -1.296, 5.377], [-3.799, -6.4, 5.368], [-6.376, -6.373, 5.408], [-6.355, -8.93, 5.403], [-3.854, -8.929, 5.414], [-3.849, -3.835, 5.428], [-1.261, -3.824, 5.464], [-3.787, -5.174, 6.271], [-6.364, -10.219, 6.276], [-1.327, 0.006, 6.3], [-3.884, -2.5, 6.318], [-3.814, -7.675, 6.337], [-6.332, -7.671, 6.35], [-6.357, -5.113, 6.355], [-1.309, -2.51, 6.365], [-5.063, -7.262, 7.121], [-2.57, -0.287, 7.089], [-5.124, -0.083, 7.121], [-5.009, -5.385, 7.203], [-2.631, -2.564, 7.216], [-5.154, -2.18, 7.239], [-2.55, -5.183, 7.249], [-2.493, -7.721, 7.277], [-2.817, -3.88, 8.016], [-2.548, -9.122, 8.093], [-2.484, -6.453, 8.176], [-2.633, -1.23, 8.187], [-4.3, -4.123, 8.496], [-5.159, -2.861, 8.592], [-4.558, -0.749, 9.374], [-5.872, -5.95, 9.467], [-3.421, -8.002, 9.645], [-2.089, -2.902, 9.796], [-1.99, -0.3, 10.232], [-5.974, -8.446, 10.275], [-3.281, -5.365, 10.363], [-4.74, -3.346, 10.44], [-2.573, -9.61, 11.765], [-3.439, -1.656, 11.84], [-1.167, -4.586, 11.877], [-4.653, -6.822, 11.883], [-2.053, -7.001, 12.418], [-0.794, -1.881, 12.458], [-5.099, -9.418, 12.446], [-3.698, -4.289, 12.584], [-2.581, -9.513, 14.656], [-4.53, -6.948, 14.685], [-1.263, -4.4, 14.728], [-3.237, -1.822, 14.703], [-0.677, -1.844, 15.25], [-5.131, -9.505, 15.259], [-1.975, -6.947, 15.248], [-3.828, -4.411, 15.331], [-4.182, -0.564, 16.892], [-3.54, -8.233, 16.9], [-5.462, -5.69, 16.931], [-2.262, -3.111, 16.926], [-4.823, -3.125, 17.498], [-1.619, -0.558, 17.465], [-6.096, -8.231, 17.476], [-2.906, -5.688, 17.508], [-4.177, -0.571, 19.682], [-3.522, -8.223, 19.725], [-5.467, -5.698, 19.762], [-2.254, -3.144, 19.707], [-4.806, -3.166, 20.292], [-1.615, -0.558, 20.257], [-6.085, -8.248, 20.312], [-2.908, -5.684, 20.328], [-3.162, -1.891, 21.86], [-2.623, -9.483, 21.979], [-4.431, -7.016, 21.981], [-1.382, -4.373, 21.985]]}, "structure_relaxed_in_r2scan": {"lattice_angstrom": [[-5.11, 0.0, 0.0], [-2.555, -10.22, 0.0], [-0.183, -1.032, 34.276]], "species": ["Zr", "Zr", "Zr", "Zr", "Zr", "Zr", "Zr", "Zr", "Ni", "Ni", "Ni", "N", "N", "N", "N", "B", "B", "B", "B", "B", "B", "B", "B", "N", "N", "N", "N", "N", "N", "N", "N", "B", "B", "B", "B", "B", "B", "B", "B", "N", "N", "N", "N", "N", "N", "N", "N", "B", "B", "B", "B", "B", "B", "B", "B", "N", "N", "N", "N", "N", "N", "N", "N", "B", "B", "B", "B", "B", "B", "B", "B", "N", "N", "N", "N", "N", "N", "N", "N", "B", "B", "B", "B", "B", "B", "B", "B", "N", "N", "N", "N", "N", "N", "N", "N", "B", "B", "B", "B", "B", "B", "B", "B", "N", "N", "N", "N", "N", "N", "N", "N", "B", "B", "B", "B", "B", "B", "B", "B", "N", "N", "N", "N", "N", "N", "N", "N", "B", "B", "B", "B", "B", "B", "B", "B", "N", "N", "N", "N", "N", "N", "N", "N", "B", "B", "B", "B", "B", "B", "B", "B", "N", "N", "N", "N", "B", "N", "Zr", "Zr", "Zr", "Zr", "Ni", "Ni", "Ni", "Ni", "Ni", "Ni", "Ni", "Ni", "Zr", "Zr", "Zr", "Zr", "Zr", "Zr", "Zr", "Zr", "Ni", "Ni", "Ni", "Ni", "Ni", "Ni", "Ni", "Ni", "Zr", "Zr", "Zr", "Zr", "Zr", "Zr", "Zr", "Zr", "Ni", "Ni", "Ni", "Ni", "Ni", "Ni", "Ni", "Ni"], "cartesian_positions_angstrom": [[-5.014, -8.562, -11.85], [-0.289, -0.754, -11.83], [-1.653, -5.873, -11.698], [-3.772, -3.422, -11.663], [-2.62, -0.94, -9.631], [-1.18, -3.589, -9.284], [-4.011, -5.902, -9.443], [-2.461, -8.813, -9.33], [-5.123, -1.385, -9.138], [-6.509, -5.973, -8.982], [-3.698, -3.34, -8.711], [-1.234, -0.036, -8.164], [-6.407, -10.266, -8.126], [-3.819, -7.557, -8.127], [-6.411, -7.619, -8.06], [-5.106, -7.665, -7.287], [-5.095, -10.228, -7.256], [-5.327, -2.57, -7.189], [-0.004, -0.026, -7.207], [-2.596, -5.075, -7.225], [-5.091, -5.089, -7.22], [-2.568, -7.601, -7.197], [-2.314, -2.593, -7.201], [-5.126, -3.84, -6.31], [-2.534, -3.846, -6.303], [-2.535, -1.301, -6.342], [-5.102, -8.949, -6.349], [-5.118, -1.304, -6.31], [-5.104, -6.356, -6.324], [-2.563, -8.938, -6.31], [-2.569, -6.34, -6.305], [-1.274, -3.854, -5.375], [-1.279, -1.272, -5.404], [-3.834, -8.942, -5.432], [-6.386, -8.942, -5.441], [-6.384, -6.371, -5.42], [-3.825, -1.298, -5.437], [-3.833, -3.828, -5.407], [-3.841, -6.372, -5.411], [-1.278, -2.556, -4.508], [-1.28, 0.002, -4.512], [-3.827, -0.003, -4.53], [-6.385, -7.662, -4.526], [-1.274, -5.116, -4.495], [-3.829, -2.558, -4.519], [-3.837, -7.662, -4.52], [-3.836, -5.104, -4.507], [-5.112, -10.22, -3.618], [-5.11, -7.664, -3.618], [-5.108, -5.11, -3.602], [-2.551, -10.22, -3.62], [-2.556, -7.665, -3.621], [-2.556, -5.112, -3.605], [-2.553, -2.555, -3.609], [-5.11, -2.554, -3.611], [-5.11, -8.942, -2.71], [-5.11, -6.387, -2.71], [-5.11, -3.832, -2.71], [-2.555, -8.942, -2.71], [-2.555, -6.387, -2.71], [-2.555, -3.832, -2.71], [-2.555, -1.278, -2.71], [-5.11, -1.278, -2.71], [-1.278, -1.278, -1.807], [-3.832, -8.942, -1.807], [-3.832, -6.387, -1.807], [-3.832, -1.278, -1.807], [-6.387, -8.942, -1.807], [-6.387, -6.387, -1.807], [-1.278, -3.832, -1.807], [-3.832, -3.832, -1.807], [-1.278, 0.0, -0.903], [-3.832, -7.665, -0.903], [-3.832, -5.11, -0.903], [-3.832, 0.0, -0.903], [-6.387, -7.665, -0.903], [-6.387, -5.11, -0.903], [-1.278, -2.555, -0.903], [-3.832, -2.555, -0.903], [-5.11, -2.555, 0.0], [0.0, 0.0, 0.0], [-2.555, -7.665, 0.0], [-2.555, -2.555, 0.0], [-2.555, 0.0, 0.0], [-5.11, -7.665, 0.0], [-5.11, -5.11, 0.0], [-2.555, -5.11, 0.0], [-5.11, -1.278, 0.903], [-2.555, -8.942, 0.903], [-2.555, -6.387, 0.903], [-2.555, -1.278, 0.903], [-5.11, -8.942, 0.903], [-5.11, -6.387, 0.903], [-5.11, -3.832, 0.903], [-2.555, -3.832, 0.903], [-3.832, -3.832, 1.807], [-3.832, -1.278, 1.807], [-6.387, -8.942, 1.807], [-1.278, -3.832, 1.807], [-1.278, -1.278, 1.807], [-3.832, -8.942, 1.807], [-3.832, -6.387, 1.807], [-6.387, -6.387, 1.807], [-3.832, -2.555, 2.71], [-3.832, 0.0, 2.71], [-6.387, -7.665, 2.71], [-1.278, -2.555, 2.71], [-1.278, 0.0, 2.71], [-3.832, -7.665, 2.71], [-3.832, -5.11, 2.71], [-6.387, -5.11, 2.71], [-2.55, -5.104, 3.619], [-2.556, -2.57, 3.606], [-2.556, 0.004, 3.601], [-5.111, -5.109, 3.616], [-5.115, -2.565, 3.609], [-0.004, 0.004, 3.613], [-2.548, -7.667, 3.615], [-5.11, -7.659, 3.608], [-2.567, -1.287, 4.48], [-5.104, -8.932, 4.505], [-5.127, -1.279, 4.499], [-2.536, -6.393, 4.511], [-5.103, -6.391, 4.515], [-5.117, -3.835, 4.531], [-2.551, -8.938, 4.531], [-2.555, -3.83, 4.541], [-3.842, -1.286, 5.36], [-1.312, -1.292, 5.375], [-3.802, -6.404, 5.395], [-6.379, -6.383, 5.43], [-6.354, -8.927, 5.422], [-3.851, -8.927, 5.428], [-3.851, -3.839, 5.436], [-1.266, -3.83, 5.467], [-3.806, -5.168, 6.284], [-6.364, -10.219, 6.276], [-1.317, -0.008, 6.294], [-3.885, -2.504, 6.3], [-3.815, -7.669, 6.356], [-6.344, -7.672, 6.368], [-6.361, -5.11, 6.363], [-1.313, -2.514, 6.343], [-5.071, -7.321, 7.192], [-2.566, -0.284, 7.092], [-5.124, -0.064, 7.122], [-5.022, -5.343, 7.2], [-2.639, -2.566, 7.217], [-5.153, -2.225, 7.216], [-2.553, -5.171, 7.265], [-2.505, -7.705, 7.29], [-2.822, -3.862, 8.025], [-2.564, -9.129, 8.091], [-2.476, -6.439, 8.207], [-2.639, -1.238, 8.174], [-4.289, -4.078, 8.53], [-5.147, -2.815, 8.582], [-4.561, -0.78, 9.32], [-5.736, -5.994, 9.4], [-3.348, -8.053, 9.681], [-2.021, -2.942, 9.807], [-1.93, -0.378, 10.332], [-5.892, -8.458, 10.314], [-3.104, -5.486, 10.311], [-4.688, -3.402, 10.453], [-2.49, -9.62, 11.82], [-3.366, -1.679, 11.929], [-1.223, -4.549, 11.93], [-4.611, -6.816, 11.884], [-2.021, -6.988, 12.412], [-0.751, -1.842, 12.465], [-5.018, -9.375, 12.482], [-3.749, -4.331, 12.511], [-2.535, -9.506, 14.7], [-4.497, -6.927, 14.714], [-1.279, -4.4, 14.72], [-3.222, -1.827, 14.714], [-0.666, -1.832, 15.271], [-5.087, -9.489, 15.276], [-1.941, -6.957, 15.267], [-3.837, -4.392, 15.321], [-4.151, -0.561, 16.92], [-3.5, -8.224, 16.937], [-5.449, -5.676, 16.949], [-2.251, -3.101, 16.945], [-4.812, -3.128, 17.502], [-1.594, -0.545, 17.481], [-6.056, -8.217, 17.497], [-2.889, -5.67, 17.512], [-4.167, -0.574, 19.699], [-3.488, -8.194, 19.758], [-5.468, -5.687, 19.802], [-2.211, -3.124, 19.745], [-4.763, -3.176, 20.31], [-1.603, -0.524, 20.276], [-6.049, -8.257, 20.33], [-2.924, -5.636, 20.347], [-3.066, -1.949, 21.901], [-2.644, -9.41, 22.013], [-4.4, -7.036, 22.023], [-1.397, -4.291, 22.024]]}}], "notes_on_the_results": {"notes": ["the relaxation of cell 2 stopped before it had settled, so those values aren't a fully relaxed interface's", "the search could add or remove atoms at the chemical potentials given, as if from a reservoir, and the interface energy includes what that gained; had the two crystals been their only source, with pure elements left over, the same cells would give 3.22 J/m², or less if those elements reacted in turn"]}, "run_times": ["structure search with the learned potential PET-MAD, 7 runs (135 to 203 atoms): 673 to 1,198 s each on 16 vCPUs (AMD EPYC, Intel Xeon).", "r²SCAN relaxation in our DFT code, 4 runs (148 to 201 atoms): 703 to 1,142 s each on 16 vCPUs (Intel Xeon).", "r²SCAN single point in our DFT code (171 atoms): 1,052 s on 16 vCPUs (Intel Xeon).", "r²SCAN single point in our DFT code, 3 runs (148 to 201 atoms): 133 to 424 s each on 16 vCPUs (Intel Xeon)."]}